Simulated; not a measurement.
{"formula": "RbK2U2S7", "space_group": "Cmcm", "property": "magnetic ground state among collinear orders", "method": {"name": "r²SCAN+rVV10", "program": "dft", "known_error": "On compounds of Ce, Yb and the actinides in our tests, it told rightly whether a magnet has a net moment or is an antiferromagnet in 29 of 41, and gave moments to 30 of 43 that have no magnetic order. Its competing phases and elements may have used any of our builds. Put on one zero, their energies agreed within 0.13 meV per atom in nine of ten, but about one magnetic run in fifty ended in another state."}, "notes": ["The moments are spins alone, and a site's is that within a sphere whose radius is about 0.4 of its atom's shortest bond.", "A label such as U1 counts that element's sites, in the structure's order.", "A partly filled 5f shell has several states in r²SCAN, and a calculation can end in one that is up to 0.1 eV per atom above the lowest, with another gap and another ranking of the magnetic orders. An order of the 5f electrons can distort a crystal far more here than it really does: in our tests it strained a cubic one by 3.5%.", "The moments on uranium are the spins alone, without the orbital moment, which opposes the spin and is usually as large or larger. The real moments on uranium, and their order, may be quite different, or they may vanish.", "r²SCAN puts the filled 5f levels of uranium too high and the empty ones too low, so the real gap may be much wider than r²SCAN's."], "caution": "Some of these results are doubtful; see the notes after them.", "values": {"magnetic_order": "ferromagnetic", "kind_of_order_is_decided_in_this_method": false, "net_moment_μB_per_formula_unit": 1.0, "magnetisation_T": 0.034, "site_moments_μB": {"U1": 1.12, "U2": -0.05, "S2": -0.03, "S1": -0.07}, "list_of_orders": [{"order": "spins opposed in half of the U1–U1 pairs at 7.31 Å, half at 7.36 Å and all at 8.56 Å", "energy_meV_per_magnetic_atom": -0.2}, {"order": "spins opposed in half of the U1–U1 pairs at 7.31 Å, half at 7.36 Å and half at 8.56 Å", "energy_meV_per_magnetic_atom": -0.2}, {"order": "spins opposed in half of the U1–U1 pairs at 7.31 Å, half at 7.36 Å and none at 8.56 Å", "energy_meV_per_magnetic_atom": -0.1}, {"order": "spins opposed in none of the U1–U1 pairs at 7.31 Å, none at 7.36 Å and all at 8.56 Å", "energy_meV_per_magnetic_atom": -0.1}, {"order": "parallel spins", "energy_meV_per_magnetic_atom": 0}, {"order": "spins opposed in all of the U1–U1 pairs at 7.31 Å, half at 7.36 Å and half at 8.56 Å", "energy_meV_per_magnetic_atom": 0.2}]}, "structure": {"cell": {"a": 7.31, "b": 25.952, "c": 7.31}, "sites": [["Rb", "4c", 0, 0.25, 0.25], ["K", "4c", 0, 0.0661, 0.25], ["K", "4c", 0, 0.4338, 0.25], ["U", "4c", 0, 0.6491, 0.25], ["U", "4c", 0, 0.8498, 0.25], ["S", "4c", 0, 0.5548, 0.25], ["S", "4c", 0, 0.7509, 0.25], ["S", "4c", 0, 0.9432, 0.25], ["S", "16h", 0.2467, 0.1526, 0.5031]], "relaxed_in": "r²SCAN+rVV10", "starting_structure": "a calculated one from the Alexandria database"}, "ground_state": {"method": "r²SCAN+rVV10", "program": "dft", "energy_above_hull_meV_per_atom": null}, "notes_on_the_results": {"notes": ["By their coarse meshes of k-points, the list's energies can be several meV off.", "The crystal's structure is within 0.1 Å of space group I4/mmm.", "The crystal's relaxation began in space group I4/mmm with 12 atoms in the primitive cell, and didn't keep that symmetry.", "The magnetic order is undecided, since the lowest states are too close to rank with confidence. One of them has opposed spins and no net moment, and the values are for another. The spins lie 7.3 Å or more apart and hardly couple, so they would be paramagnetic at all but the lowest temperatures.", "No state is clearly lower than this one, of those found from nine collinear starts. The list's distances and energies, per magnetic atom, are from rougher runs with fewer k-points, on the structure relaxed from parallel spins. With the full k-points, and relaxed only where that promised a gain, the best other state lies 0.2 meV per magnetic atom lower. That is so slight that parallel spins are shown by convention. The list leaves out further states, from +0.2 up. The atoms that count as magnetic here are half of the U.", "The f electrons can settle in several states here, and a plain start needn't reach the lowest. So after a first relaxation and search of the magnetic orders, the DFT code searched for it, on coarse settings and with no symmetry imposed. The r²SCAN+rVV10 structure and order were then found again, starting from that search's orbitals. A lower state may still exist, as in a larger cell. The starts and orders that this record tells of are the second search's. Each search of the orbitals was also tried with a negligible U, of 10⁻⁶ eV, which can change where it ends. The crystal isn't compared with competing phases, since their orbitals weren't searched in that way. The ground state wasn't run with spin–orbit coupling, since such a run can't be started from chosen orbitals here."]}}